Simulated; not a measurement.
{"formula": "YPd2", "space_group": "P6/mmm", "property": "relaxed structure and formation energy", "method": {"name": "r²SCAN", "program": "dft", "known_error": "On alloys and other crystals with few anions or none in our tests, it missed measured formation enthalpies by 0.05 eV per atom and volumes by 1.5% on average. Its competing phases and elements may have used any of our builds. Put on one zero, their energies agreed within 0.13 meV per atom in nine of ten, but about one magnetic run in fifty ended in another state."}, "notes": ["The hull is built from a list of measured and predicted phases of these elements, in the same method. Most of those were relaxed by a learned potential and then loosely by DFT, which in a few left the potential's cell as it was.", "In our tests the cohesive energies of 22 transition metals missed by 0.4 eV per atom on average, and a compound carries its elements' errors in proportion.", "The states at the Fermi level are averaged over about 0.1 eV.", "The formation energy is relative to hcp Y (ferromagnetic in r²SCAN, unlike the real metal; the moments lower that metal by about 40 meV per Y atom) and fcc Pd (ferromagnetic in r²SCAN, unlike the real metal; the moments lower that metal by about 10 meV per Pd atom)."], "caution": "Some of these results are doubtful; see the notes after them.", "structure": {"cell": {"a": 4.457, "c": 3.509}, "sites": [["Y", "1a", 0, 0, 0], ["Pd", "2d", "1/3", "2/3", 0.5]], "relaxed_in": "r²SCAN", "before_relaxation": {"source": "a guess, made by putting other elements into a known structure and scaling its cell", "space_group": "P6/mmm", "cell": {"a": 4.13, "c": 4.213}, "sites": [["Y", "1a", 0, 0, 0], ["Pd", "2d", "1/3", "2/3", 0.5]]}}, "values": {"formation_energy_eV_per_atom": -0.744, "energy_above_hull_meV_per_atom": 170, "cohesive_energy_eV_per_atom": 4.85, "band_gap_eV": 0.0, "states_at_fermi_level_per_eV_per_atom": 0.48, "unenhanced_sommerfeld_coefficient_mJ_per_K2_per_mol_of_atoms": 1.14, "density_g_per_cm3": 8.3, "volume_Å3_per_atom": 20.13, "magnetic_order": "none", "dimensions_of_bonding": 3, "is_polar": false, "nearest_neighbours_Å": {"Pd–Pd": 2.57, "Y–Pd": 3.11}, "neighbours": {"Y": "12 Pd at 3.11 Å and 2 Y at 3.51 Å", "Pd": "3 Pd at 2.57 Å and 6 Y at 3.11 Å"}, "lowest_mixture_of_other_formulas": [{"formula": "Y3Pd5", "space_group": "Cmcm", "share_of_atoms": 0.667, "formation_energy_eV_per_atom": -0.93, "structure_is_from": "Alexandria"}, {"formula": "YPd3", "space_group": "Pm-3m", "share_of_atoms": 0.333, "formation_energy_eV_per_atom": -0.883, "structure_is_from": "the Materials Project"}], "energy_above_that_mixture_meV_per_atom": 170}, "notes_on_the_results": {"notes": ["DFT reaches this structure both by itself and after a learned potential has taken the relaxation's first steps. No distortion of lower symmetry was looked for, except any that an order of spins or orbitals brings, so the crystal may be unstable against one.", "The crystal's relaxation moved far from the starting structure.", "Another structure of this formula, one built by analogy with a form of YPt₂, in space group Fd-3m, lies 63 meV per atom below the crystal. That structure has a formation energy of −0.808 eV per atom and 18.7 Å³ per atom, and is listed with 6 atoms in its primitive cell. On its own mesh of k-points, that structure's gap is zero in r²SCAN.", "No lower state came from starting with parallel spins."]}, "run_times": {"relaxation_and_ground_state": ["The learned potential PET-MAD, first guess at the structure, which DFT may not use (3 atoms): 7 s on 4 vCPUs (AMD EPYC).", "r²SCAN single point, 5 runs (3 atoms): from 3 s (640 k-points, light settings) to 8 s (640 k-points, spin-polarised, light settings) on 4 vCPUs (AMD EPYC), summing to 25 s.", "r²SCAN relaxation, 3 runs (3 atoms): from 6 s (288 k-points, 4 steps) to 7 s (7×7×7 k-mesh, 7 steps) on 4 vCPUs (AMD EPYC), summing to 20 s.", "r²SCAN relaxation (3 atoms, 4,275 k-points, 5 steps): 8 s on 16 vCPUs (AMD EPYC).", "r²SCAN single point with band energies (3 atoms, 891 k-points, bands at 290 k-points): 5 s on 4 vCPUs (AMD EPYC).", "Together these used 5.9 vCPU-minutes."]}}